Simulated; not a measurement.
{"series": "Knocking O, kicked with any ligands of its own, off amorphous SiO₂, along the normal", "what_changes": "the face and its ending, and with them the slab", "about": "These values are gathered from the members' own records, and the series may have further members that aren't given here. A pair of members is compared in the methods that have both. The methods disagree on it if two put it in opposite orders, each by more than any stated margin, and it's otherwise too close to tell if one is within that margin. Signs are counted likewise. A percentage is null where the mean size is within the margin. Agreement between methods doesn't show that they're right.", "quantities": [{"quantity": "the least kick that takes it off, in eV", "methods_and_checks": ["Molecular dynamics in r²SCAN in VASP, on few k-points, with each threshold found to within 3%. Where surfaces are compared, each has one site, chosen for its few bonds to the host, and beside a foreign atom if any is. It needn't be the easiest site. A group's atoms all get the same velocity, and the threshold for a recoil of just one of them could be quite different. A sample was searched again in other functionals. Three thresholds in r²SCAN were checked against electron-beam damage. A threshold's largest part is the energy to free an atom, which was checked by 24 elements' cohesive energies, without zero-point or spin–orbit terms. In r²SCAN those are a mean of 0.36 eV (6%) off, and the differences between elements 0.51 eV (25%), of which 94% have the right sign. The three thresholds meet the marks that were set beforehand, and those differences miss theirs, of 20%. Neither check has a surface of this sort, so it's unchecked."], "members": [{"member": "a rearranged form of amorphous SiO₂ with F: O from atom 90, with 2 bonds to Si", "r²SCAN": 10.9}, {"member": "a rearranged form of amorphous SiO₂ with OH: OH from atom 74, with 1 bond to Si", "r²SCAN": 7.08}, {"member": "amorphous SiO₂ with 1.4 free OH per nm²: OH from atom 93, with 1 bond to Si", "note": "After a weaker kick it comes back while moving fast sideways, and might then bounce off.", "r²SCAN": 7.83}, {"member": "amorphous SiO₂ with 2.1 OSiMe₃ and 2.1 OH per nm²: OH from atom 91, with 1 bond to Si", "note": "Its own record lists doubts.", "r²SCAN": 8.11}, {"member": "amorphous SiO₂ with 4.1 Si–CH₃ per nm²: O from atom 79, with 2 bonds to Si", "r²SCAN": 10.2}]}, {"quantity": "the frozen removal energy, in eV", "methods_and_checks": ["In VASP, on few k-points. The energy to take the kicked atoms far away with every atom frozen, theirs and the slab's, as single points on the r²SCAN structure. The slab and the free atoms are each neutral, and each the lowest that a few starting spins led to. The other methods start from r²SCAN's electronic states, and only rVV10 has long-range dispersion. Nothing relaxes, so it's more than a desorption energy. It can't be measured."], "members": [{"member": "a rearranged form of amorphous SiO₂ with F: O from atom 90, with 2 bonds to Si", "r²SCAN": 9.45, "r²SCAN+rVV10": 9.51, "PBEsol": 9.62, "RPBE": 8.69, "HSE06": 9.22}, {"member": "a rearranged form of amorphous SiO₂ with OH: OH from atom 74, with 1 bond to Si", "r²SCAN": 6.06, "r²SCAN+rVV10": 6.11, "PBEsol": 6.36, "RPBE": 5.69, "HSE06": 6.01}, {"member": "amorphous SiO₂ with 1.4 free OH per nm²: OH from atom 93, with 1 bond to Si", "r²SCAN": 5.85, "r²SCAN+rVV10": 5.91, "PBEsol": 6.15, "RPBE": 5.48, "HSE06": 5.81}, {"member": "amorphous SiO₂ with 2.1 OSiMe₃ and 2.1 OH per nm²: OH from atom 91, with 1 bond to Si", "note": "Its own record lists doubts.", "r²SCAN": 6.06, "r²SCAN+rVV10": 6.15, "PBEsol": 6.37, "RPBE": 5.63, "HSE06": 6.01}, {"member": "amorphous SiO₂ with 4.1 Si–CH₃ per nm²: O from atom 79, with 2 bonds to Si", "r²SCAN": 9.09, "r²SCAN+rVV10": 9.15, "PBEsol": 9.31, "RPBE": 8.4, "HSE06": 8.85}], "agreement": {"margin": 0.1, "all methods": {"on_each_member's_sign": {"agree": 5, "disagree": 0}, "on_each_pair's_order": {"agree": 9, "disagree": 0, "too_close_to_tell": 1}}, "r²SCAN+rVV10 against r²SCAN": {"on_each_member's_sign": {"agree": 5, "disagree": 0}, "on_each_pair's_order": {"agree": 9, "disagree": 0, "too_close_to_tell": 1}, "mean_difference": 0.064, "mean_absolute_difference_as_percent_of_the_mean_size": 0.9, "mean_absolute_difference_in_changes_between_members_as_percent_of_their_mean_size": 0.8}, "PBEsol against r²SCAN": {"on_each_member's_sign": {"agree": 5, "disagree": 0}, "on_each_pair's_order": {"agree": 9, "disagree": 0, "too_close_to_tell": 1}, "mean_difference": 0.26, "mean_absolute_difference_as_percent_of_the_mean_size": 3.6, "mean_absolute_difference_in_changes_between_members_as_percent_of_their_mean_size": 3.5}, "RPBE against r²SCAN": {"on_each_member's_sign": {"agree": 5, "disagree": 0}, "on_each_pair's_order": {"agree": 9, "disagree": 0, "too_close_to_tell": 1}, "mean_difference": -0.524, "mean_absolute_difference_as_percent_of_the_mean_size": 7.2, "mean_absolute_difference_in_changes_between_members_as_percent_of_their_mean_size": 10.8}, "HSE06 against r²SCAN": {"on_each_member's_sign": {"agree": 5, "disagree": 0}, "on_each_pair's_order": {"agree": 9, "disagree": 0, "too_close_to_tell": 1}, "mean_difference": -0.122, "mean_absolute_difference_as_percent_of_the_mean_size": 1.7, "mean_absolute_difference_in_changes_between_members_as_percent_of_their_mean_size": 5.7}}}]}